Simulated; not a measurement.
{"formula": "Yb4As3", "space_group": "I-43d", "property": "electric field gradients and quadrupole couplings", "method": {"name": "r²SCAN+rVV10", "program": "dft", "known_error": "In our tests on 74 crystals, none a known magnet or with a U, 83 quadrupole couplings lay typically 10% from the measured ones, but small ones can be far off, and in four salts with nearly degenerate d orbitals Fe's Mössbauer splittings were mostly 1.6 to 3 times too large."}, "notes": ["The gradients are for atoms at rest. Vzz is the tensor's principal value of largest size. A coupling is the size of eQVzz/h, for the isotope's tabulated quadrupole moment Q (Stone, IAEA, INDC(NDS)-0833, 2021).", "Spin–orbit coupling is left out, which can move the gradients at and beside Yb. In our tests it moved some heavy elements' by next to nothing, and Bi's in Bi₂Se₃ by over half.", "The gradients are those of the magnetic state, whose order, uneven filling of the orbitals or slight distortion can give a site a gradient or an asymmetry that the structure's symmetry forbids. Where it makes a site's atoms differ, the largest is given. An NQR line leaves out the hyperfine field of that order, which would split it.", "The remaining notes are on the crystal's structure and ground state.", "r²SCAN binds trivalent Yb too weakly, by about 0.6 eV for each Yb atom beyond its usual error, and divalent YbCl₂ by 0.4, in our tests against measurement."], "caution": "The crystal's structure or ground state is in some doubt; see the notes after the results.", "structure": {"cell": {"a": 8.698}, "sites": [["Yb", "16c", 0.0684, 0.0684, 0.0684], ["As", "12a", 0.375, 0, 0.25]], "relaxed_in": "r²SCAN+rVV10", "starting_structure": "a calculated one from the Materials Project"}, "values": {"sites": {"Yb": {"Vzz_1e21_V_per_m2": null}, "As": {"Vzz_1e21_V_per_m2": 5.84, "asymmetry": 0.0, "Vzz_axis": "along ⟨100⟩", "isotope": "75As", "quadrupole_coupling_size_MHz": 43.9, "highest_NQR_line_MHz": 22.0}}}, "ground_state": {"method": "r²SCAN+rVV10", "program": "dft", "energy_above_hull_meV_per_atom": 0, "magnetic_order": "ferromagnetic", "kind_of_order_is_decided_in_this_method": false}, "notes_on_the_results": {"notes": ["In 10²¹ V/m², Vzz comes out as −3.34 (asymmetry 0.00) at Yb. That isn't given as a value, since the f shell may be partly filled, and this calculation can't be relied on for which of its orbitals are filled.", "Among the atoms of As, Vzz lies along 3 different directions.", "By Löwdin's projections, As's p orbital along the axis of Vzz holds 1.25 electrons, and the two across it 1.31 each on average. These counts move charge from anions to cations, so they compare only between sites with like neighbours, and to about 0.03 electron. In our tests an imbalance of under 0.2 electron followed the gradient poorly.", "The remaining notes are on the crystal's structure and ground state.", "The magnetic order is undecided, since the lowest states are too close to rank with confidence. DFT often gives a metal weak moments that the real one lacks, so this one's may not be real.", "r²SCAN puts ytterbium's filled 4f states too high, which often closes a gap, and then makes its magnetic order unreliable. In that functional the crystal's electrons nearly fill whole bands, so the real one may well be a semiconductor.", "Spin–orbit coupling takes the ground state's density of states at the Fermi level from 2.07 to 5.44 per eV per atom. So large a change may come from a sharp peak, and is then unreliable.", "Spin–orbit coupling takes the ground state's largest spin moment from 0.24 to 0.13 μB.", "Its moment on Yb probably comes from its 4f states lying too high, since divalent Yb has none."]}, "run_times": {"this_property": ["r²SCAN+rVV10 single point with electric field gradients (14 atoms, 9×9×9 k-mesh, spin-polarised): 14 min on 32 vCPUs (AMD EPYC).", "r²SCAN+rVV10 single point with electric field gradients (14 atoms, 7×7×7 k-mesh, spin-polarised): 7.4 min on 16 vCPUs (AMD EPYC).", "r²SCAN+rVV10 single point, with its SCF unconverged (14 atoms, 256 k-points, spin-polarised): 7.4 min on 16 vCPUs (AMD EPYC).", "r²SCAN+rVV10 single point (14 atoms, 256 k-points, spin-polarised): 18 min on 16 vCPUs (AMD EPYC).", "Together these used 16 vCPU-hours."]}}